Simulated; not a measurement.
{"formula": "K2Bi8Se13", "space_group": "C2/m", "property": "lattice thermal conductivity", "of": {"temperature_K": 300}, "method": {"name": "the phonons' Boltzmann equation with three-phonon, four-phonon and isotope scattering, and wave-like tunnelling between branches, on forces from r²SCAN+rVV10", "program": "The DFT code, phono3py 4.13 and FourPhonon 1.3, with our own scripts for the force constants", "known_error": "In our test of r²SCAN near 300 K on 7 crystals with such strongly damped phonons, it was typically a factor of 1.4 from the measured value, and mostly too low."}, "notes": ["The crystal is taken as perfectly ordered, and any mixing of its elements on one kind of site, as in a solid solution, would usually lower the conductivity, and greatly if their masses differ widely.", "The conductivity is a mean over directions, for the perfect lattice as it is at 0 K, whether or not that survives to this temperature.", "The force constants were fitted to the forces in 70 randomly displaced supercells, with Born charges found by perturbation theory with r²SCAN.", "The strongest bonds set the cubic forces' share, which says little of a loosely held atom.", "The carriers' medians are weighted by the heat that each mode carries, and that of the free path needn't be the product of the other two. These medians follow whichever modes still carry the heat, so more scattering can raise them.", "The carriers' speed along a direction is only its part that way, and the figures that name no direction are of the mean.", "Branches are counted from the lowest at each wavevector.", "The phonons' mesh has 330 wavevectors, and a listed mode's share of the heat is that of all its equivalent wavevectors together. The modes nearest Γ also stand for the longer waves that the mesh misses, so their shares, and those of the lowest frequencies, depend on the mesh.", "Tunnelling between branches is in the conductivity, and is left out of the shares of the heat and of the medians.", "An element's sites are numbered in the order in which the structure lists them.", "Wavevectors q are in the reciprocal axes of the conventional cell.", "The vibrations are calculated without spin–orbit coupling, which can shift them with such heavy atoms.", "The remaining notes are on the crystal's structure and ground state.", "Without spin–orbit coupling, the gap in r²SCAN+rVV10 of a compound of Pb, Bi or Po can be far wider than the real one, as it is in PbTe and Bi₂Te₃.", "With spin–orbit coupling a gap in r²SCAN+rVV10 is usually too narrow, so it needn't be nearer the real one than the gap without."], "caution": "Some of these results are doubtful; see the notes after them.", "values": {"conductivity_W_per_m_K": 0.99, "conductivity_by_axis_W_per_m_K": {"a": 0.82, "b": 1.6, "c": 0.53}, "principal_conductivities_W_per_m_K": [0.49, 0.87, 1.6], "isotopically_pure_conductivity_W_per_m_K": 0.99, "conductivity_in_100_nm_grains_W_per_m_K": 0.78, "conductivity_by_axis_within_one_100_nm_grain_W_per_m_K": {"a": 0.61, "b": 1.3, "c": 0.39}, "frequency_below_which_heat_is_carried_in_100_nm_grains_cm-1": {"50%": 27, "90%": 93}, "percent_of_heat_by_the_lowest_three_branches_in_100_nm_grains": 55, "lattice_thermal_diffusivity_mm2_per_s": 0.73, "isochoric_heat_capacity_MJ_per_m3_K": 1.35, "heat_carriers": {"median_free_path_nm": 25, "median_speed_km_per_s": 1.4, "median_lifetime_ps": 16, "percent_of_heat_capacity_that_carries_half_the_heat": 0.6}, "heat_carriers_along_the_best_direction": {"median_speed_km_per_s": 1.2, "median_lifetime_ps": 12, "percent_of_heat_capacity_that_carries_half_the_heat": 0.86}, "heat_carriers_along_the_worst_direction": {"median_speed_km_per_s": 0.99, "median_lifetime_ps": 31, "percent_of_heat_capacity_that_carries_half_the_heat": 0.12}, "frequency_below_which_heat_is_carried_cm-1": {"50%": 24, "90%": 69}, "percent_of_heat_by_frequency_cm-1": {"0 to 20": 41, "20 to 40": 38, "40 to 60": 8, "60 to 80": 4, "80 to 100": 2, "100 to 120": 3, "over 120": 3}, "percent_of_heat_by_branch": {"1": 23, "2": 22, "3": 20, "4": 5, "5": 5, "6": 2, "7 to 69": 22}, "modes_that_carry_the_most_heat": [{"branch": 3, "at": "q = (1/3, 0, 0)", "equivalent_wavevectors": 2, "frequency_cm-1": 13, "speed_km_per_s": 3.1, "lifetime_ps": 80, "percent_of_heat": 4.3}, {"branch": 2, "at": "q = (1/3, 1/11, 0)", "equivalent_wavevectors": 4, "frequency_cm-1": 13, "speed_km_per_s": 1.6, "lifetime_ps": 54, "percent_of_heat": 2.6}, {"branch": 3, "at": "q = (0, 1/11, 0)", "equivalent_wavevectors": 2, "frequency_cm-1": 23, "speed_km_per_s": 3.0, "lifetime_ps": 24, "percent_of_heat": 2.6}, {"branch": 2, "at": "q = (0, 0, 1/5)", "equivalent_wavevectors": 2, "frequency_cm-1": 8, "speed_km_per_s": 1.6, "lifetime_ps": 100, "percent_of_heat": 2.4}, {"branch": 3, "at": "q = (0, 1/11, 1/5)", "equivalent_wavevectors": 4, "frequency_cm-1": 24, "speed_km_per_s": 2.6, "lifetime_ps": 18, "percent_of_heat": 2.0}, {"branch": 3, "at": "q = (0, 0, 1/5)", "equivalent_wavevectors": 2, "frequency_cm-1": 14, "speed_km_per_s": 2.5, "lifetime_ps": 38, "percent_of_heat": 2.0}, {"branch": 1, "at": "q = (1/3, 1/11, −1/5)", "equivalent_wavevectors": 4, "frequency_cm-1": 13, "speed_km_per_s": 1.5, "lifetime_ps": 54, "percent_of_heat": 2.0}, {"branch": 2, "at": "q = (1/3, 0, 0)", "equivalent_wavevectors": 2, "frequency_cm-1": 8, "speed_km_per_s": 1.8, "lifetime_ps": 110, "percent_of_heat": 1.9}], "heat_capacity_weighted_anharmonic_linewidth_percent_of_frequency": 4.5, "cubic_forces_at_classical_thermal_displacements_percent_of_harmonic": 21, "four_phonon_percent_of_heat_carrying_phonons_scattering": 7, "tunnelling_percent_of_conductivity": 24}, "measured": ["Measured on K2Bi8Se13 (β, P21/m): thermal conductivity 1.28 W/(m K) (298 K, total, undoped n-type).", "Measured on K2Bi8Se13 (β, P21/m): thermal conductivity 1.28 W/(m K) (polycrystal, 298 K, total, undoped).", "Measured on K2Bi8Se13 (β, P21/m): thermal conductivity 1.28 W/(m K) (298 K)."], "structure": {"cell": {"a": 27.205, "b": 4.165, "c": 12.14, "beta": 91.83}, "sites": [["K", "4i", 0.4135, 0, 0.4488], ["Bi", "4i", 0.0751, 0, 0.2057], ["Bi", "4i", 0.1888, 0, 0.9532], ["Bi", "4i", 0.2813, 0, 0.6329], ["Bi", "4i", 0.4411, 0, 0.121], ["Se", "2a", 0, 0, 0], ["Se", "4i", 0.111, 0, 0.7706], ["Se", "4i", 0.1405, 0, 0.3827], ["Se", "4i", 0.2544, 0, 0.1431], ["Se", "4i", 0.2915, 0, 0.4114], ["Se", "4i", 0.3703, 0, 0.929], ["Se", "4i", 0.4819, 0, 0.6975]], "relaxed_in": "r²SCAN+rVV10", "starting_structure": "a calculated one from the Materials Project"}, "ground_state": {"method": "r²SCAN+rVV10", "program": "dft", "energy_above_hull_meV_per_atom": 0, "magnetic_order": "none"}, "notes_on_the_results": {"notes": ["The direction of the lowest principal value lies 19° from c.", "The conductivity would be 6% higher without four-phonon scattering, and unchanged in the relaxation-time approximation.", "Our own correction for the longest sound waves, which phono3py's mesh samples poorly, gives 11% of the conductivity.", "The grains' walls are taken to scatter every phonon. The conductivity in grains includes 0.24 W/(m K) of tunnelling, which was calculated again with the walls' scattering added to the modes' widths. The values by axis within one grain include tunnelling.", "Tunnelling isn't calculated again for the mean values without four-phonon scattering and with one isotope of each element, but is held at 0.24 W/(m K).", "By the fitted force constants, the lowest optical mode at Γ is 21 cm⁻¹, moving the atoms mostly along b, with 75% of its kinetic energy on Bi (57% on Bi3) and 24% on Se; and the lowest mode of the waves that double the cell, at q = (0, 0, 1/2), is 13 cm⁻¹, moving the atoms mostly along b, with 65% of its kinetic energy on Bi (25% on Bi2 and 22% on Bi4) and 35% on Se. Under 40 cm⁻¹ the fit can be off by tens of cm⁻¹, and can hide a weak instability. A mode can be low because its atoms are heavy, so these shares needn't show which atom is held most loosely.", "At 300 K its phonons are strongly damped. Heat then also shifts their frequencies, which is left out, and can change the value by a third or more.", "A separate calculation of its harmonic spectrum, by frozen waves, found no imaginary mode at its own wavevectors.", "The remaining notes are on the crystal's structure and ground state.", "Learned potentials relaxed some other structures of this formula and put them higher, and DFT didn't calculate them, so one may still be lower.", "The ground state's band edges weren't searched for again with spin–orbit coupling, so its gap with that may be too wide."]}, "run_times": {"this_property": ["Drawing of randomly displaced supercells: 1 s on 4 vCPUs (AMD EPYC).", "r²SCAN+rVV10 single point, 74 runs: from 27 s (69 atoms, 4 k-points) to 2.5 min (115 atoms, 2×2×2 k-mesh) on 16 vCPUs, summing to 72 min.", "r²SCAN DFPT permittivity and Born charges with their ground state (23 atoms, 40 k-points, further k-points of its own for the field's response): 5.9 min on 16 vCPUs (Intel Xeon).", "phono3py and FourPhonon, phonon Boltzmann transport with three-phonon scattering and randomly sampled four-phonon processes, after a fit of force constants to given forces (23 atoms, 330 three-phonon q-points): 7.7 min on 16 vCPUs (AMD EPYC).", "Together these used 23 vCPU-hours."]}}